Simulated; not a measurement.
{"formula": "LaYbSe3", "space_group": "Cmcm", "property": "surface energy and work function", "of": {"face": "(0 1 0)", "termination": "half a plane of La, with 2 Se at 1.38 Å beneath it as cut"}, "method": {"name": "r²SCAN+rVV10 on a slab", "program": "dft", "known_error": "In our r²SCAN tests on four faces of Fe and Ni, work functions were 0.25 to 1.0 eV too low, and Fe's mean surface energy matched measurement; other magnets' are untested."}, "notes": ["The slab was started in the crystal's magnetic order, and no other was tried at the face.", "Its f electrons can settle in other orbitals than the crystal's, which isn't checked directly. In our tests that moved a metal's surface energy by about 0.1 J/m², and made an oxide's far too high.", "The surface stress is rough: in our test on one face of a metal, it went from 0.8 to 1.9 N/m with the mesh and the thickness.", "The moments are sizes, for each element's outermost atoms, however deep those lie. Each is within a sphere whose radius is about 0.4 of its atom's shortest bond, so a change in that bond at the face changes the value by that alone.", "The cut leaves half of one plane on each side, and a face that ends in a whole plane can have very different values.", "The cut breaks 19.5 La–Se (2.97 to 3.42 Å) bonds per nm², for the two new faces together.", "The slab is bare and stoichiometric. A learned potential (PET-OMat) chose its cut and starting positions, from which r²SCAN+rVV10 relaxed it. A reconstruction may have been missed, and no other thickness was tried.", "The values leave out spin–orbit coupling.", "The remaining notes are on the crystal's structure and ground state.", "r²SCAN binds trivalent Yb too weakly, by about 0.6 eV for each Yb atom beyond its usual error, and divalent YbCl₂ by 0.4, in our tests against measurement. It also puts Yb's filled 4f levels too high, which narrows the gap of a compound of divalent Yb or closes it.", "r²SCAN+rVV10 can give a metal moments that are too large, or that the real one lacks, and can choose the wrong order."], "caution": "The crystal's structure or ground state is in some doubt; see the notes after the results.", "structure": {"cell": {"a": 4.095, "b": 13.018, "c": 10.036}, "sites": [["La", "4c", 0, 0.2524, 0.25], ["Yb", "4a", 0, 0, 0], ["Se", "4c", 0, 0.9178, 0.25], ["Se", "8f", 0, 0.3562, 0.5634]], "relaxed_in": "r²SCAN+rVV10", "starting_structure": "a measured one from the Crystallography Open Database", "slab": {"atoms": 40, "thickness_A": 13.0, "surface_cell": {"a": 8.19, "b": 10.04, "gamma": 90.0}}}, "values": {"surface_energy_J_per_m2": 1.04, "work_function_eV": 3.42, "tensile_surface_stress_averaged_over_directions_N_per_m": -0.5, "outer_atoms_move_out_from_slab_middle_A": {"La": {"least": -0.94, "greatest": -0.54}}, "moment_within_spheres_of_topmost_atoms_μB": {"Yb": 0.6}, "their_moment_within_spheres_in_the_crystal_μB": {"Yb": 0.65}}, "ground_state": {"method": "r²SCAN+rVV10", "program": "dft", "energy_above_hull_meV_per_atom": 34, "magnetic_order": "antiferromagnetic"}, "notes_on_the_results": {"notes": ["The remaining notes are on the crystal's structure and ground state.", "Learned potentials relaxed some other structures of this formula and put them higher, and DFT didn't calculate them, so one may still be lower.", "With an open 4f shell on Yb, the crystal may really have a gap: in our tests r²SCAN left none in NaYbS₂, to which HSE06 gave 2.2 eV.", "Spin–orbit coupling takes the ground state's density of states at the Fermi level from 0.30 to 0.41 per eV per atom."]}, "run_times": {"this_property": ["The learned potential PET-OMat, first guess at the structure, which DFT may not use (20 atoms): 9 s on 4 vCPUs (AMD EPYC).", "The learned potential PET-OMat, screening and relaxations of candidate slabs, 3 runs (at most 96 atoms): from 55 s (1 face) to 3.0 min (12 faces) on 16 vCPUs, summing to 5.2 min.", "r²SCAN+rVV10 relaxation in a fixed cell, 5 runs (spin-polarised, cell with vacuum): from 3.7 min (40 atoms, 30 k-points, 6 steps) to 20 min (40 atoms, 30 k-points, 19 steps) on 16 vCPUs (AMD EPYC), summing to 61 min.", "r²SCAN+rVV10 single point, 7 runs (spin-polarised): from 93 s (20 atoms, 392 k-points) to 6.6 min (40 atoms, 56 k-points, cell with vacuum) on 16 vCPUs (AMD EPYC), summing to 27 min.", "Together these used 25 vCPU-hours.", "These runs were for 4 cuts of its faces together."]}}